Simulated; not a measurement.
{"defect": "a vacancy of Si", "passivant": "H", "place": "3.5 Å into the Si from interface 1, Si(001) under Si₂N₂O", "stack": "Si₂N₂O on Si(001)", "series": ["H at one Si vacancy (at Si97, a vacancy of Si) in a stack of Si₂N₂O on Si(001), by the number of passivating atoms"], "model": "The clean cell has 244 atoms and is 11.5 × 11.5 Å in the plane. It repeats 18 Å of Si and 10 Å of amorphous Si₂N₂O, with no vacuum. In the plane the Si has r²SCAN's lattice constant (a = 5.444 Å). The film is one small, fully bonded network of about 2.9 g/cm³, which stands in for the glass. The channel's atoms with one, two and three bonds to O or N number 2, 6 and 1 at interface 1, and 2, 6 and 1 at interface 2. The cell is one of 48 networks that were annealed by switching bonds under a model of springs, with eight H atoms on chosen sorts of site. The learned potential PET-MAD relaxed the lowest, and r²SCAN chose among eight for a low energy, a clean gap, a small field in the channel and a usual density. The first choice broke bonds as it aged, and this is a later one. The cell was aged until 47 anneals and pushes with PET-MAD proposed nothing that r²SCAN put 0.01 eV lower. r²SCAN then relaxed its atoms and its period. A real interface has many local structures, and this is only one.", "method": "Plane-wave PAW DFT in our DFT code, with waves that fade out about a cutoff of 510 eV and end at 561, the one k-point (¼, ¼, ¼) and 0.01 eV of Gaussian smearing. The meta-GGA r²SCAN and the screened hybrid HSE06 each relaxed all the atoms, at a fixed lattice. The learned potential PET-MAD, which knows no charge, relaxed 66 starts of the bare defect and 46 with the passivant, and proposed their forms. Rough neutral single points, and then the relaxed states' orbitals, suggested which charges could be stable with the Fermi level between about -0.2 and 1.4 eV on HSE06's scale below. No charge past ±4 was tried, nor past ±2 in a cell that differs from the clean one only by an O atom or an added H. r²SCAN relaxed the likeliest forms, and any that were built by rule, with the charge +3, +2, +1, 0, −1, −2, −3 or −4 when bare and +1, 0, −1, −2 or −3 with the passivant. In each charge that the bare defect or the passivated one held, it also relaxed any new form among the lowest two that another learned potential found from those forms and 32 or more distortions. For the bare and the passivated defect that search had two rounds, whose starts and forms are counted together, repeats included. The second had more and other distortions, and handed up to twice as many forms to r²SCAN. HSE06 relaxed the lowest of them, and further starts. Each charge's lowest state was then solved again with a free spin and a search for lower electronic states. A charge counts only if it stays at the defect, and its periodic images are removed by this study's own solution of Komsa and Pasquarello's model for layered dielectrics. The single points are only of the charges that HSE06 holds. So small a cell can't show a shallow level. A layer's band edges are calculated apart, in the same functional on a k-mesh, and lined up by the potential at its inner atoms. They are the bulk material's, and lack a thin layer's confinement, though a monolayer's are those of the lone sheet. A crystal's have r²SCAN's shift from spin–orbit coupling, which nothing else has, and a glass's lie in the tails of its bands. No energy has vibrations or temperature.", "known_errors": "Against 10 measured activation energies of H₂'s reaction with dangling bonds and of the H's loss, with zero-point terms, HSE06 was 0.35 eV off on average (16% of their size). That missed our marks, but beat predicting no change between like cases. The others' mean misses were: HISS 0.36 eV (17%), r²SCAN 0.39 eV (18%). At the Si and Ge of a channel, its barriers counted from H₂ in the gas were on average 0.33 eV too low (21%), and its energies to free an H atom 0.48 eV too high (18%). Some of the measured barriers count from H₂ dissolved in the oxide, which could move that first error by 0.1 eV (6%) either way. Those are all in Si, SiGe, SiC or SiO₂, and no other material's, passivant's or step's energy was checked. r²SCAN's anharmonic X–H stretches were on average 2.6% from 12 measured ones, some of them on free surfaces. That failed our check, as it did no better between like cases than predicting no change. Against 10 measured levels of dangling bonds at Si and SiC under SiO₂, HSE06 was 0.58 eV off on average (28% of the gap). That failed our check, as it did no better between like cases than predicting no change. On Si its +1/0 levels were on average 0.31 eV too low (28%), and its 0/−1 levels 0.13 eV too high (12%). On SiC those of a C adatom over a second-layer C, which may not be the measured centre, were 2.01 eV too high (62%). Against 46 measured levels of main-group defects in bulk crystals, placed in the middle of such stacks' channels, HSE06 gave a value for 43, and was 0.13 eV off on average (7% of the gap). That missed our marks, but beat predicting no change between like cases. Against 24 measured levels of transition metals placed likewise, HSE06 was 0.18 eV off on average (13% of the gap). That passed our check. Against 9 measured levels in insulators, which are less surely assigned, HSE06 gave a value for 7, and was 0.54 eV off on average (8% of the insulator's calculated gap), mostly too low. That missed our marks, but beat predicting no change between like cases. Against 36 measured valence offsets at insulators, HSE06 was 0.73 eV off on average (36% of their size), mostly too low. That missed our marks, but beat predicting no change between like cases. HSE06's isotropic hyperfine couplings were a median of 22% from 9 measured ones. That missed our marks, but beat predicting no change between like cases. A 4×4 k-mesh moved r²SCAN's formation energies of seven defects by up to 0.03 eV (about 1%) in a stack on Si that is 12 Å wide, and a Si vacancy's by 0.18 eV (about 5%) in one of 11 Å. The search for forms had one round unless the method says two, and it can miss a lower one, above all in a glass. After one round, a harder search put some charge over 0.1 eV lower in r²SCAN in 18 of 70 random defects, by 0.55 eV on average (19% of those formation energies) and up to 1.3. After two, a third round did so in 8 of 50 others, by 0.47 eV on average (23% of those formation energies) and up to 1.0. A state with fewer than two unpaired electrons had our DFT code's light search for lower electronic states, and its standard one lowered none of 180 such states. In 139 defects, VASP's r²SCAN levels on the same structures differed by 0.02 eV on average (0.8% of the first layer's HSE06 gap). In 73 cases drawn at random, a wider search from another seed found a passivated form over 0.1 eV lower in r²SCAN for 21, by up to 3.44 eV (74% of its binding energy). In 69 cases, VASP's r²SCAN binding energy on the same structures differed by 0.03 eV on average (0.5%).", "notes": ["The lone interstitial: In HSE06's charge +1 it brings the new bonds Si55–H245 and Si67–H245. In HSE06's charge −1 it brings the new bond Si58–H245.", "Bare: In r²SCAN charge +2 lies 0.96 eV lower, by its relaxation alone, once the defect has moved to a site nearby, which isn't counted here.", "Bare: In r²SCAN charge −1 lies 0.34 eV lower, by its relaxation alone, once the defect has moved to a site nearby, which isn't counted here.", "Bare: HSE06's charge +2 has opposed spins, and is a broken-symmetry state.", "Bare: HSE06's charge +1 has opposed spins, and is a broken-symmetry state.", "Bare: HSE06's charge 0 has opposed spins, and is a broken-symmetry state.", "Bare: HSE06's charge −1 has opposed spins, and is a broken-symmetry state.", "Bare: At a level outside the gap of Si, one of the two charges would in time give its carrier to those bands. It stays at the defect here, since this thin cell's gap is wider or its own atoms hold it.", "With the passivant: HSE06's charge 0 has opposed spins, and is a broken-symmetry state.", "With the passivant: In r²SCAN charge −1 has another spin than in HSE06."], "conventions": "Edges, levels and orbitals count from each functional's own valence edge of Si, where that layer comes nearest to the bare defect, though a lone interstitial inside that layer counts from the edge at its own place. A built-in field makes that edge vary with depth, which moves any energy that changes the charge. A binding energy is what it takes to remove the passivant, and a reaction energy is negative where passivation gives energy off. An energy at an edge or at mid-gap has the Fermi level there in Si, and each defect in its lowest held charge. Atoms keep their numbers in the clean stack, added ones follow those, and z runs across the layers. Each near atom is at its periodic image nearest the defect, so a bond may cross the cell's edge. An IAO charge is an atom's charge in our DFT code's intrinsic atomic orbitals.", "band_edges_eV": {"HSE06": {"Si": {"valence": 0.0, "conduction": 1.13}, "amorphous Si₂N₂O": {"valence": -1.49, "conduction": 3.52}}, "HISS": {"Si": {"valence": 0.0, "conduction": 1.41}, "amorphous Si₂N₂O": {"valence": -1.78, "conduction": 4.1}}, "TASK": {"Si": {"valence": 0.0, "conduction": 1.0}, "amorphous Si₂N₂O": {"valence": -1.38, "conduction": 3.91}}, "r²SCAN": {"Si": {"valence": 0.0, "conduction": 0.76}, "amorphous Si₂N₂O": {"valence": -1.13, "conduction": 2.94}}, "G₀W₀ from HSE06, in the bulk crystal, on HSE06's scale, with no like correction to the defect's levels": {"known_error": "G₀W₀'s edges aren't shown to be better than the hybrids'. It has no vertex terms or vibrations, its gap of Si is 1.41 eV, or 26% over the 1.12 measured at room temperature, and a start from r²SCAN made seven crystals' gaps 6 to 15% narrower.", "Si": {"valence": -0.55, "conduction": 0.86}}}, "binding_energy_eV": {"against a free H atom": {"with both in charge +1": {"HSE06": 3.27, "HISS": 3.32, "r²SCAN": 3.29}, "with both in charge 0": {"HSE06": 3.27, "HISS": 3.38, "r²SCAN": 3.28}, "with both in charge −1": {"HSE06": 3.27, "HISS": 3.36, "r²SCAN": 3.24}, "with both in charge −2": {"HSE06": 3.26, "HISS": 3.34, "r²SCAN": 3.26}, "at the valence edge": {"HSE06": 3.27, "HISS": 3.32, "r²SCAN": 3.28}, "at mid-gap": {"HSE06": 3.27, "HISS": 3.38, "r²SCAN": 3.28}, "at the conduction edge": {"HSE06": 3.26, "HISS": 3.36, "r²SCAN": 3.24}}, "against interstitial H, as found at one place 8.4 Å into the Si": {"at the valence edge, where HSE06 gives that the charge +1": {"HSE06": 1.82, "r²SCAN": 1.96}, "at mid-gap, where HSE06 gives that the charge +1": {"HSE06": 2.38, "r²SCAN": 2.34}, "at the conduction edge, where HSE06 gives that the charge −1": {"HSE06": 2.35, "r²SCAN": 2.36}}}, "reaction_energy_at_mid-gap_eV": {"exchanging atoms with H₂ molecules": {"HSE06": -1.01, "HISS": -1.11, "r²SCAN": -0.94}}, "effect on the gap of Si": {"bare, it has a deep level in the gap; with the passivant, it has a deep level in the gap": ["HSE06", "HISS", "TASK", "r²SCAN"]}, "lowest_held_charges_as_the_Fermi_level_rises_through_that_gap": {"bare": {"HSE06": ["+1", "0", "−1", "−2"], "HISS": ["+1", "0", "−1"], "TASK": ["0", "−1", "−2"], "r²SCAN": ["0", "−1"]}, "passivated": {"HSE06": ["+1", "0", "−1", "−2"], "HISS": ["+1", "0", "−1"], "TASK": ["0", "−1", "−2"], "r²SCAN": ["0", "−1"]}}, "charge_transition_levels_eV": {"bare": {"+2/+1": {"HSE06": -0.28, "HISS": -0.19, "TASK": -0.61, "r²SCAN": -0.33}, "+1/0": {"HSE06": 0.07, "HISS": 0.14, "TASK": -0.21, "r²SCAN": -0.12}, "0/−1": {"HSE06": 0.75, "HISS": 1.07, "TASK": 0.5, "r²SCAN": 0.53}, "−1/−2": {"HSE06": 1.1, "HISS": 1.47, "TASK": 0.91, "r²SCAN": 0.86}, "−2/−3": {"HSE06": 1.53, "HISS": 1.99, "TASK": 1.38, "r²SCAN": 1.14}}, "passivated": {"+1/0": {"HSE06": 0.07, "HISS": 0.08, "TASK": -0.22, "r²SCAN": -0.11}, "0/−1": {"HSE06": 0.76, "HISS": 1.08, "TASK": 0.55, "r²SCAN": 0.57}, "−1/−2": {"HSE06": 1.11, "HISS": 1.5, "TASK": 0.97, "r²SCAN": 0.84}}}, "agreement_of_the_functionals": {"spread_of_the_binding_energy_at_mid-gap": "0.11 eV, or 3% of HSE06's binding energy", "all_give_the_reaction_with_the_elements_one_sign": true}, "bare_at_mid-gap_in_HSE06": [{"charge": "0", "net_spin_moment_mu_B": 0, "atoms": [{"atom": "Si85", "bonds_angstrom": {"Si73": 2.355, "Si76": 2.37, "Si93": 2.412}, "bond_angles_degrees": [105.4, 111.4, 114.5], "iao_charge": -0.03, "iao_charge_in_the_clean_stack": 0.01}, {"atom": "Si104", "bonds_angstrom": {"Si94": 2.319, "Si113": 2.362, "Si112": 2.412}, "bond_angles_degrees": [95.6, 107.0, 118.2], "iao_charge": -0.11, "iao_charge_in_the_clean_stack": -0.08}, {"atom": "Si87", "bonds_angstrom": {"Si77": 2.353, "Si78": 2.355, "Si99": 2.392}, "bond_angles_degrees": [107.1, 109.8, 111.0], "iao_charge": -0.04, "iao_charge_in_the_clean_stack": 0.01}, {"atom": "Si105", "bonds_angstrom": {"Si95": 2.355, "Si109": 2.376, "Si114": 2.405}, "bond_angles_degrees": [103.0, 116.1, 124.2], "iao_charge": -0.15, "iao_charge_in_the_clean_stack": -0.13}], "distances_across_the_defect_angstrom": {"Si85–Si87": 3.86, "Si104–Si87": 4.05, "Si85–Si104": 4.08, "Si85–Si105": 4.15, "Si87–Si105": 4.25, "Si104–Si105": 4.38}, "largest_move_of_a_host_atom_angstrom": {"within 5 Å": 0.2, "beyond": 0.07}, "hirshfeld_spins": {"Si105": 0.51, "Si104": -0.47, "Si85": -0.37, "Si87": 0.35}, "localised_orbitals": [{"eV": -0.19, "spin": "up", "filling": 1.0, "share_on_the_near_atoms": 0.47, "largest_shares": {"Si87": 0.16, "Si105": 0.12, "Si77": 0.03, "Si72": 0.03}}, {"eV": -0.06, "spin": "down", "filling": 1.0, "share_on_the_near_atoms": 0.6, "largest_shares": {"Si85": 0.19, "Si104": 0.18, "Si113": 0.03, "Si73": 0.03}}, {"eV": 1.05, "spin": "down", "filling": 0.0, "share_on_the_near_atoms": 0.68, "largest_shares": {"Si87": 0.34, "Si85": 0.09, "Si99": 0.05}}, {"eV": 1.08, "spin": "up", "filling": 0.0, "share_on_the_near_atoms": 0.68, "largest_shares": {"Si85": 0.29, "Si87": 0.09, "Si104": 0.06, "Si93": 0.05}}, {"eV": 1.21, "spin": "down", "filling": 0.0, "share_on_the_near_atoms": 0.76, "largest_shares": {"Si105": 0.44}}], "included_correction_for_periodic_images_eV": 0.0}], "passivated_in_HSE06": [{"charge": "+1", "net_spin_moment_mu_B": 0, "atoms": [{"atom": "H245", "bonds_angstrom": {"Si105": 1.495}, "iao_charge": -0.08}, {"atom": "Si85", "bonds_angstrom": {"Si76": 2.351, "Si73": 2.366, "Si93": 2.427}, "bond_angles_degrees": [106.5, 110.3, 116.8], "iao_charge": 0.01, "iao_charge_in_the_clean_stack": 0.01}, {"atom": "Si104", "bonds_angstrom": {"Si94": 2.28, "Si113": 2.346, "Si112": 2.437}, "bond_angles_degrees": [103.1, 114.3, 124.6], "iao_charge": 0.1, "iao_charge_in_the_clean_stack": -0.08}, {"atom": "Si87", "bonds_angstrom": {"Si77": 2.35, "Si78": 2.36, "Si99": 2.414}, "bond_angles_degrees": [106.2, 108.4, 109.0], "iao_charge": -0.08, "iao_charge_in_the_clean_stack": 0.01}, {"atom": "Si105", "bonds_angstrom": {"H245": 1.495, "Si109": 2.366, "Si95": 2.381, "Si114": 2.408}, "bond_angles_degrees": [99.4, 103.0, 103.8, 107.7, 115.4, 125.4], "iao_charge": -0.04, "iao_charge_in_the_clean_stack": -0.13}], "distances_across_the_defect_angstrom": {"Si85–Si87": 3.8, "Si104–Si87": 4.2, "Si85–Si105": 4.27, "Si85–Si104": 4.27, "Si87–Si105": 4.27, "Si104–Si105": 4.69}, "new_bonds_angstrom": {"Si105–H245": 1.5}, "largest_move_of_a_host_atom_angstrom": {"within 5 Å": 0.41, "beyond": 0.07}, "localised_orbitals": [{"eV": 0.45, "spin": "both", "filling": 0.0, "share_on_the_near_atoms": 0.65, "largest_shares": {"Si104": 0.36, "Si85": 0.1}}, {"eV": 0.59, "spin": "both", "filling": 0.0, "share_on_the_near_atoms": 0.7, "largest_shares": {"Si87": 0.22, "Si85": 0.18, "Si104": 0.06, "Si99": 0.05}}], "included_correction_for_periodic_images_eV": 0.06}, {"charge": "0", "net_spin_moment_mu_B": 1, "atoms": [{"atom": "H245", "bonds_angstrom": {"Si104": 1.492}, "iao_charge": -0.08}, {"atom": "Si85", "bonds_angstrom": {"Si73": 2.352, "Si76": 2.37, "Si93": 2.412}, "bond_angles_degrees": [105.7, 112.0, 114.5], "iao_charge": -0.03, "iao_charge_in_the_clean_stack": 0.01}, {"atom": "Si104", "bonds_angstrom": {"H245": 1.492, "Si94": 2.33, "Si113": 2.361, "Si112": 2.382}, "bond_angles_degrees": [95.7, 107.8, 108.1, 110.6, 114.4, 120.0], "iao_charge": 0.02, "iao_charge_in_the_clean_stack": -0.08}, {"atom": "Si87", "bonds_angstrom": {"Si78": 2.339, "Si77": 2.352, "Si99": 2.39}, "bond_angles_degrees": [108.4, 109.5, 112.4], "iao_charge": -0.04, "iao_charge_in_the_clean_stack": 0.01}, {"atom": "Si105", "bonds_angstrom": {"Si95": 2.352, "Si109": 2.374, "Si114": 2.403}, "bond_angles_degrees": [103.7, 116.5, 124.5], "iao_charge": -0.15, "iao_charge_in_the_clean_stack": -0.13}], "distances_across_the_defect_angstrom": {"Si85–Si87": 3.9, "Si85–Si104": 4.14, "Si104–Si87": 4.18, "Si85–Si105": 4.18, "Si87–Si105": 4.29, "Si104–Si105": 4.44}, "new_bonds_angstrom": {"Si104–H245": 1.49}, "largest_move_of_a_host_atom_angstrom": {"within 5 Å": 0.22, "beyond": 0.06}, "hirshfeld_spins": {"Si105": 0.58, "Si87": 0.4, "Si85": -0.35}, "hyperfine_couplings_MHz": [{"atom": "Si105", "isotope": "Si-29", "isotropic": -236.7, "principal_values": [-377.8, -167.2, -165.0]}, {"atom": "Si87", "isotope": "Si-29", "isotropic": -232.2, "principal_values": [-332.4, -182.9, -181.3]}, {"atom": "Si85", "isotope": "Si-29", "isotropic": 187.1, "principal_values": [139.7, 141.4, 280.4]}, {"atom": "Si109", "isotope": "Si-29", "isotropic": -35.1, "principal_values": [-37.8, -35.0, -32.4]}], "localised_orbitals": [{"eV": -0.17, "spin": "up", "filling": 1.0, "share_on_the_near_atoms": 0.39, "largest_shares": {"Si87": 0.17, "Si105": 0.05, "Si72": 0.03, "Si77": 0.03}}, {"eV": 1.09, "spin": "down", "filling": 0.0, "share_on_the_near_atoms": 0.64, "largest_shares": {"Si87": 0.29, "Si85": 0.09, "Si99": 0.05, "Si105": 0.05}}, {"eV": 1.1, "spin": "up", "filling": 0.0, "share_on_the_near_atoms": 0.66, "largest_shares": {"Si85": 0.34, "Si87": 0.07, "Si93": 0.05}}, {"eV": 1.24, "spin": "down", "filling": 0.0, "share_on_the_near_atoms": 0.69, "largest_shares": {"Si105": 0.4}}], "included_correction_for_periodic_images_eV": 0.0, "near_atoms_angstrom": {"H245": [0.06, -0.41, 0.41], "Si104": [-0.02, -1.82, 0.9], "Si85": [-1.96, 0.46, -1.97], "Si105": [-0.07, 2.62, 1.07], "Si87": [1.94, 0.43, -2.03], "Si94": [-0.07, -3.42, -0.79], "Si114": [2.03, 2.08, 2.11], "Si112": [-2.03, -2.04, 2.17], "Si113": [2.04, -2.51, 1.82], "Si93": [-3.81, 0.48, -0.42], "N123": [2.23, 0.6, 3.14], "Si99": [3.86, 0.35, -0.61], "N128": [-1.92, -0.92, 3.5], "Si77": [1.9, -1.48, -3.41], "Si76": [-1.92, -1.41, -3.43], "Si108": [3.8, -1.77, 0.47], "Si95": [-0.01, 4.24, -0.63], "Si109": [-2.06, 3.12, 2.25], "Si213": [2.31, -1.1, 3.61], "Si78": [1.9, 2.33, -3.39], "Si73": [-1.95, 2.36, -3.35]}}, {"charge": "−1", "net_spin_moment_mu_B": 2, "atoms": [{"atom": "H245", "bonds_angstrom": {"Si104": 1.489}, "iao_charge": -0.07}, {"atom": "Si85", "bonds_angstrom": {"Si73": 2.367, "Si76": 2.383, "Si93": 2.447}, "bond_angles_degrees": [101.0, 106.0, 108.3], "iao_charge": -0.14, "iao_charge_in_the_clean_stack": 0.01}, {"atom": "Si104", "bonds_angstrom": {"H245": 1.489, "Si94": 2.331, "Si113": 2.361, "Si112": 2.377}, "bond_angles_degrees": [95.6, 107.4, 107.7, 110.5, 114.9, 120.7], "iao_charge": 0.02, "iao_charge_in_the_clean_stack": -0.08}, {"atom": "Si87", "bonds_angstrom": {"Si78": 2.353, "Si77": 2.377, "Si99": 2.421}, "bond_angles_degrees": [103.0, 103.4, 106.8], "iao_charge": -0.15, "iao_charge_in_the_clean_stack": 0.01}, {"atom": "Si105", "bonds_angstrom": {"Si95": 2.352, "Si109": 2.379, "Si114": 2.395}, "bond_angles_degrees": [103.0, 116.4, 124.4], "iao_charge": -0.16, "iao_charge_in_the_clean_stack": -0.13}], "distances_across_the_defect_angstrom": {"Si85–Si87": 3.49, "Si85–Si104": 3.98, "Si85–Si105": 4.0, "Si104–Si87": 4.02, "Si87–Si105": 4.06, "Si104–Si105": 4.42}, "new_bonds_angstrom": {"Si104–H245": 1.49}, "largest_move_of_a_host_atom_angstrom": {"within 5 Å": 0.21, "beyond": 0.05}, "hirshfeld_spins": {"Si105": 0.57, "Si85": 0.29, "Si87": 0.29}, "hyperfine_couplings_MHz": [{"atom": "Si85", "isotope": "Si-29", "isotropic": -213.2, "principal_values": [-242.8, -198.6, -198.0]}, {"atom": "Si87", "isotope": "Si-29", "isotropic": -210.7, "principal_values": [-240.6, -195.9, -195.7]}, {"atom": "Si105", "isotope": "Si-29", "isotropic": -132.5, "principal_values": [-201.6, -98.6, -97.3]}, {"atom": "Si93", "isotope": "Si-29", "isotropic": -32.6, "principal_values": [-37.5, -30.7, -29.6]}], "localised_orbitals": [{"eV": -0.17, "spin": "up", "filling": 1.0, "share_on_the_near_atoms": 0.4, "largest_shares": {"Si105": 0.18, "Si102": 0.04}}, {"eV": 0.04, "spin": "up", "filling": 1.0, "share_on_the_near_atoms": 0.45, "largest_shares": {"Si105": 0.14, "Si87": 0.09, "Si85": 0.05, "Si77": 0.03}}, {"eV": 0.13, "spin": "down", "filling": 1.0, "share_on_the_near_atoms": 0.49, "largest_shares": {"Si85": 0.13, "Si87": 0.12, "H245": 0.04, "Si78": 0.03}}, {"eV": 0.63, "spin": "up", "filling": 1.0, "share_on_the_near_atoms": 0.69, "largest_shares": {"Si85": 0.23, "Si87": 0.19, "Si99": 0.06, "Si93": 0.06}}, {"eV": 1.43, "spin": "down", "filling": 0.0, "share_on_the_near_atoms": 0.61, "largest_shares": {"Si105": 0.18, "Si87": 0.15, "Si85": 0.07, "Si99": 0.04}}, {"eV": 1.53, "spin": "down", "filling": 0.0, "share_on_the_near_atoms": 0.54, "largest_shares": {"Si105": 0.23, "Si85": 0.09, "Si114": 0.04}}], "included_correction_for_periodic_images_eV": 0.05}, {"charge": "−2", "net_spin_moment_mu_B": 1, "atoms": [{"atom": "H245", "bonds_angstrom": {"Si104": 1.49}, "iao_charge": -0.06}, {"atom": "Si85", "bonds_angstrom": {"Si73": 2.375, "Si76": 2.394, "Si93": 2.459}, "bond_angles_degrees": [100.5, 105.0, 107.7], "iao_charge": -0.08, "iao_charge_in_the_clean_stack": 0.01}, {"atom": "Si104", "bonds_angstrom": {"H245": 1.49, "Si94": 2.326, "Si113": 2.362, "Si112": 2.379}, "bond_angles_degrees": [95.3, 106.9, 107.6, 110.6, 116.6, 120.0], "iao_charge": 0.02, "iao_charge_in_the_clean_stack": -0.08}, {"atom": "Si87", "bonds_angstrom": {"Si78": 2.361, "Si77": 2.372, "Si99": 2.444}, "bond_angles_degrees": [102.0, 102.3, 103.7], "iao_charge": -0.17, "iao_charge_in_the_clean_stack": 0.01}, {"atom": "Si105", "bonds_angstrom": {"Si109": 2.361, "Si95": 2.376, "Si114": 2.404}, "bond_angles_degrees": [96.9, 107.4, 115.9], "iao_charge": -0.39, "iao_charge_in_the_clean_stack": -0.13}], "distances_across_the_defect_angstrom": {"Si85–Si87": 3.38, "Si85–Si105": 3.66, "Si87–Si105": 3.85, "Si85–Si104": 3.93, "Si104–Si87": 3.94, "Si104–Si105": 4.12}, "new_bonds_angstrom": {"Si104–H245": 1.49}, "largest_move_of_a_host_atom_angstrom": {"within 5 Å": 0.25, "beyond": 0.06}, "hirshfeld_spins": {"Si85": 0.29, "Si87": 0.19, "Si99": 0.07, "Si93": 0.07}, "hyperfine_couplings_MHz": [{"atom": "Si85", "isotope": "Si-29", "isotropic": -508.0, "principal_values": [-569.2, -478.1, -476.7]}, {"atom": "Si87", "isotope": "Si-29", "isotropic": -342.1, "principal_values": [-375.5, -325.8, -325.0]}, {"atom": "Si99", "isotope": "Si-29", "isotropic": -80.4, "principal_values": [-89.0, -77.3, -74.8]}, {"atom": "Si93", "isotope": "Si-29", "isotropic": -53.1, "principal_values": [-62.8, -49.4, -47.1]}], "localised_orbitals": [{"eV": 0.27, "spin": "down", "filling": 1.0, "share_on_the_near_atoms": 0.41, "largest_shares": {"Si105": 0.07, "Si85": 0.06, "Si87": 0.05, "H245": 0.03}}, {"eV": 0.71, "spin": "up", "filling": 1.0, "share_on_the_near_atoms": 0.68, "largest_shares": {"Si105": 0.31, "Si87": 0.13, "Si109": 0.06, "H245": 0.05}}, {"eV": 0.85, "spin": "down", "filling": 1.0, "share_on_the_near_atoms": 0.67, "largest_shares": {"Si105": 0.31, "Si87": 0.12, "Si109": 0.06}}, {"eV": 0.99, "spin": "up", "filling": 1.0, "share_on_the_near_atoms": 0.7, "largest_shares": {"Si85": 0.2, "Si87": 0.14, "Si105": 0.07, "Si99": 0.06}}, {"eV": 1.83, "spin": "down", "filling": 0.0, "share_on_the_near_atoms": 0.48, "largest_shares": {"Si85": 0.16, "Si87": 0.11, "Si99": 0.04, "Si93": 0.04}}], "included_correction_for_periodic_images_eV": 0.26}], "hydrogen's_vibrations_in_r²SCAN": {"charge": "0", "stretches_with_only_that_bond's_atoms_moving_per_cm": [{"bond": "Si104–H245", "length_angstrom": 1.491, "with_H": {"harmonic": 2143, "anharmonic_fundamental": 2058}, "with_D": {"harmonic": 1542, "anharmonic_fundamental": 1498}}], "harmonic_modes_of_its_H_with_all_other_atoms_held_per_cm": [554, 612, 2108], "their_zero_point_energy_eV": {"H": 0.203, "D": 0.144}}, "higher_forms_with_the_passivant": {"charge +1": {"r²SCAN": [{"eV_higher": 0.18, "net_spin_moment_mu_B": 0, "new_bonds_angstrom": {"Si104–H245": 1.49}}, {"eV_higher": 0.26, "net_spin_moment_mu_B": 0, "new_bonds_angstrom": {"Si87–H245": 1.49}}, {"eV_higher": 0.35, "net_spin_moment_mu_B": 0, "new_bonds_angstrom": {"Si85–H245": 1.49}}]}, "charge 0": {"r²SCAN": [{"eV_higher": 0.16, "net_spin_moment_mu_B": 1, "new_bonds_angstrom": {"Si85–H245": 1.49}}, {"eV_higher": 0.25, "net_spin_moment_mu_B": 1, "new_bonds_angstrom": {"Si87–H245": 1.49}}]}, "charge −1": {"HSE06": [{"eV_higher": 0.06, "net_spin_moment_mu_B": 0, "new_bonds_angstrom": {"Si104–H245": 1.49}}], "r²SCAN": [{"eV_higher": 0.09, "net_spin_moment_mu_B": 0, "new_bonds_angstrom": {"Si105–H245": 1.5}}, {"eV_higher": 0.22, "net_spin_moment_mu_B": 0, "new_bonds_angstrom": {"Si85–H245": 1.49}}, {"eV_higher": 0.32, "net_spin_moment_mu_B": 0, "new_bonds_angstrom": {"Si87–H245": 1.49}}]}, "charge −2": {"r²SCAN": [{"eV_higher": 0.08, "net_spin_moment_mu_B": 1, "new_bonds_angstrom": {"Si105–H245": 1.49}}, {"eV_higher": 0.2, "net_spin_moment_mu_B": 1, "new_bonds_angstrom": {"Si85–H245": 1.49}}, {"eV_higher": 0.26, "net_spin_moment_mu_B": 1, "new_bonds_angstrom": {"Si87–H245": 1.49}}]}}, "run_times": ["r²SCAN relaxation in our DFT code, 91 runs (243 to 245 atoms): 43 to 1,030 s each on 16 vCPUs (AMD EPYC, Intel Xeon, Intel Xeon 6975P-C).", "search of the defect's forms with the learned potential PET-MAD, 6 runs (243 to 245 atoms): 297 to 554 s each on 16 vCPUs (AMD EPYC, Intel Xeon).", "r²SCAN single point with a search for lower states in our DFT code, 9 runs (243 to 244 atoms): 87 to 760 s each on 16 vCPUs (AMD EPYC, Intel Xeon).", "r²SCAN rough single points on the proposed forms in our DFT code, 9 runs (243 to 245 atoms): 45 to 182 s each on 16 vCPUs (AMD EPYC, Intel Xeon).", "relaxations with a learned potential, and not DFT, 28 runs (243 to 245 atoms): 3 to 15 s each on one shared H100.", "HSE06 relaxation in our DFT code, 8 runs (243 to 244 atoms): 251 to 4,258 s each on 16 vCPUs (AMD EPYC, Intel Xeon).", "HSE06 single point with a search for lower states in our DFT code (244 atoms): 364 s on 32 vCPUs (AMD EPYC).", "HSE06 relaxation in our DFT code, 13 runs (243 to 245 atoms): 15 to 33 s each on one H100.", "HSE06 single point with a search for lower states in our DFT code, 14 runs (243 to 245 atoms): 33 to 137 s each on one H100.", "HISS single point with a search for lower states in our DFT code, 10 runs (243 to 244 atoms): 46 to 126 s each on one H100.", "HISS single point with a search for lower states in our DFT code (244 atoms): 365 s on 32 vCPUs (AMD EPYC).", "TASK single point with a search for lower states in our DFT code, 7 runs (243 to 244 atoms): 93 to 797 s each on 16 vCPUs (AMD EPYC, Intel Xeon).", "r²SCAN relaxation in our DFT code, 47 runs (244 to 245 atoms): 11 to 26 s each on one H100.", "r²SCAN single point with a search for lower states in our DFT code, 12 runs (244 to 245 atoms): 11 to 40 s each on one H100.", "TASK single point with a search for lower states in our DFT code, 4 runs (244 atoms): 18 to 25 s each on one H100.", "r²SCAN displacements of hydrogen in our DFT code (244 atoms): 1,131 s on 16 vCPUs (AMD EPYC 9755)."]}